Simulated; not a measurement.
{"formula": "Rh2Pt8Zn", "space_group": "C2/m", "property": "magnetic ground state among collinear orders", "method": {"name": "r²SCAN", "program": "dft", "known_error": "On metals with no moment on V to Ni or in an f shell in our tests, it told rightly whether a magnet has a net moment or is an antiferromagnet in 4 of 7, gave moments to 7 of 18 that have no magnetic order, and made weak magnets' moments several times too large. Its competing phases and elements may have used any of our builds. Put on one zero, their energies agreed within 0.13 meV per atom in nine of ten, but about one magnetic run in fifty ended in another state."}, "notes": ["The moments are spins alone, and a site's is that within a sphere whose radius is about 0.4 of its atom's shortest bond.", "A label such as Pt1 counts that element's sites, in the structure's order.", "The values with spin–orbit coupling rest on a further run, with no atom moved and the spins started along c. All the others leave it out.", "The polarisation is averaged over about 0.1 eV.", "The magnetic orders were compared without spin–orbit coupling, which is strong on Rh, and can change which is lowest."], "caution": "Some of these results are doubtful; see the notes after them.", "values": {"magnetic_order": "ferromagnetic", "kind_of_order_is_decided_in_this_method": false, "net_moment_μB_per_formula_unit": 1.64, "magnetisation_T": 0.12, "site_moments_μB": {"Rh": 0.41, "Pt1": 0.15, "Pt2": 0.1, "Pt3": 0.12, "Pt4": 0.07}, "spin_polarisation_at_fermi_level_percent": 10, "with_spin_orbit": {"sizes_of_spin_moments_μB": {"Rh": 0.26, "Pt": 0.06}, "net_spin_moment_μB_per_formula_unit": 0.99}, "without_it_on_the_same_k_points": {"sizes_of_spin_moments_μB": {"Rh": 0.45, "Pt": 0.13}, "net_spin_moment_μB_per_formula_unit": 1.84}, "list_of_orders": [{"order": "parallel spins", "energy_meV_per_magnetic_atom": 0}, {"order": "spins opposed in none of the Rh–Rh pairs at 4.82 Å and all at 6.07 Å", "energy_meV_per_magnetic_atom": 0.4}, {"order": "spins opposed in all of the Rh–Rh pairs at 4.82 Å and none at 6.07 Å (0.3 μB on Rh)", "energy_meV_per_magnetic_atom": 4.0}, {"order": "no moments", "energy_meV_per_magnetic_atom": 4.0}]}, "structure": {"cell": {"a": 14.065, "b": 3.898, "c": 6.18, "beta": 105.4}, "sites": [["Rh", "4i", 0.2762, 0, 0.3676], ["Pt", "4i", 0.0926, 0, 0.4466], ["Pt", "4i", 0.1809, 0, 0.9148], ["Pt", "4i", 0.3637, 0, 0.8166], ["Pt", "4i", 0.4544, 0, 0.2714], ["Zn", "2a", 0, 0, 0]], "relaxed_in": "r²SCAN", "starting_structure": "a calculated one from the Alexandria database"}, "ground_state": {"method": "r²SCAN", "program": "dft", "energy_above_hull_meV_per_atom": 18}, "notes_on_the_results": {"notes": ["By their coarse meshes of k-points, the list's energies can be several meV off.", "The magnetic order is undecided, since the lowest states are too close to rank with confidence. One of them has opposed spins and no net moment, and the values are for another. DFT often gives a metal weak moments that the real one lacks, so this one's may not be real.", "This is the lowest state found from 27 collinear starts. The list's distances and energies, per Rh, are from rougher runs with fewer k-points, on the structure relaxed from parallel spins. With the two compared states relaxed and with the full k-points, the best other state lies 0.3 meV per Rh higher."]}}